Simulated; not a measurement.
{"formula": "BaSrAu", "space_group": "C2/m", "property": "plasma frequency and Fermi velocity", "method": {"name": "r²SCAN+rVV10", "program": "The DFT code and BoltzTraP2 26.3.1", "known_error": "In our tests on 28 metals, its plasma frequencies missed the measured ones by 13% in the median and were mostly too high, most of all in the magnets Fe and FeSn, at 1.7 and 2.6 times the measured."}, "notes": ["BoltzTraP2 interpolated the bands from 2103 irreducible k-points. The sums over the Fermi surface are at 300 K, without spin–orbit coupling. The plasma frequency is Drude's, unscreened. All electrons are taken to have one mean free path λ, which isn't calculated. Correlations that make electrons heavier are left out.", "These are the figures of the magnetic order that is given, and can change much with that order."], "caution": "The crystal's structure or ground state is in some doubt; see the notes after the results.", "structure": {"cell": {"a": 16.693, "b": 4.6, "c": 7.998, "beta": 119}, "sites": [["Ba", "4i", 0.1268, 0, 0.2932], ["Sr", "4i", 0.3659, 0, 0.2008], ["Au", "4i", 0.2487, 0, 0.7547]], "relaxed_in": "r²SCAN+rVV10", "starting_structure": "a calculated one from the Alexandria database"}, "values": {"plasma_frequency_eV": 1.13, "rms_fermi_velocity_1e5_m_per_s": 2.06, "resistivity_times_mean_free_path_1e-16_ohm_m2": 86.9, "lowest_plasma_frequency_eV": 0.85, "highest_plasma_frequency_eV": 1.26, "resistivity_times_mean_free_path_along_best_axis_1e-16_ohm_m2": 73.0, "resistivity_times_mean_free_path_along_worst_axis_1e-16_ohm_m2": 133}, "ground_state": {"method": "r²SCAN+rVV10", "program": "dft", "energy_above_hull_meV_per_atom": null, "magnetic_order": "antiferromagnetic"}, "notes_on_the_results": {"notes": ["The plasma frequency is 1.26 eV along b, 1.24 along c and 0.85 normal to the bc plane, with a root mean square of 1.13. On their own k-mesh, these sums have 0.52 states per eV and atom at the Fermi level.", "The resistivity times λ is 73.0 × 10⁻¹⁶ Ω m² along b, 75.0 along c and 133 normal to the bc plane, with a harmonic mean of 86.9.", "The remaining notes are on the crystal's structure and ground state.", "The spin density's absolute value adds up to 0.61 μB per formula unit, and the moments within atomic spheres, without their signs, to 0.02. Before it's relaxed, this state lies 3.9 meV per atom below the one without spin, and 3.6 on a finer k-mesh. DFT often gives a metal weak moments that the real one lacks, so this one's may not be real.", "A further run with spin–orbit coupling ended with markedly other moments than the ground state's, which may or may not be the coupling's doing.", "The energy above the hull has no value, since the competing phases weren't searched for spins that no one atom holds, which could lower them too. The crystal's state without spin lies at least 44 meV per atom above the hull, by our list of measured and predicted phases in the same method, and perhaps much more. Another structure of this formula, one built by analogy with a form of SrCaAu, in space group Pbca, lies 33 meV per atom below the crystal's state without spin."]}, "run_times": {"this_property": ["r²SCAN+rVV10 single point with band energies, 13 runs (12 atoms, 192 k-points, spin-polarised): from 54 s (bands at 48 k-points) to 6.2 min (bands at 296 k-points) on 16 vCPUs (Intel Xeon), summing to 40 min.", "BoltzTraP2, band interpolation and Boltzmann transport, 5 runs (12 atoms): from 4 s (12 bands, 48 irreducible k-points) to 20 s (14 bands, 2,103 irreducible k-points) on 4 vCPUs, summing to 38 s.", "Together these used 11 vCPU-hours."]}}